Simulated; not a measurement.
{"formula": "GeO2", "space_group": "P4_12_12", "property": "a calculation that gave no result", "of": {"calculation": "a search for hops corrected by DFT", "settings": {"ion": "O", "by": "vacancy", "directions": 1}}, "method": {"name": "a search for hops corrected by DFT, for the crystal as relaxed in r²SCAN", "program": "UPET 0.3.1, and the DFT code"}, "notes": ["The remaining notes are on the crystal's structure and ground state.", "The gap in r²SCAN is typically 20 to 30% too narrow, by our tests."], "structure": {"cell": {"a": 4.98, "c": 7.11}, "sites": [["Ge", "4a", 0.1742, 0.1742, 0], ["O", "8b", 0.1671, 0.7742, 0.4573]], "relaxed_in": "r²SCAN", "starting_structure": "a calculated one from the Materials Project"}, "ground_state": {"method": "r²SCAN", "program": "dft", "energy_above_hull_meV_per_atom": 72, "magnetic_order": "none"}, "notes_on_the_results": {"notes": ["No barrier is given for O by vacancies, since DFT didn't settle the vacancy in 10 steps from the learned potential's structure. The search ran in the learned potential PET-MAD, in a supercell of 48 atoms that repeats every 10.0 Å, with the crystal's lattice held. The vacancy is made by removing O²⁻, against a uniform background charge. O has covalent bonds here, so a real vacancy may take a lower charge. Energies are counted from the vacancy's lowest form, and the potential's values, in the same supercell, are in brackets. Those values and all of the potential's other figures below come from structures that the potential relaxed and DFT didn't. The hop calculated in r²SCAN is one of 2.98 Å, with its saddle at 0.76 eV (2.76). DFT's steps broke off before they had settled the lowest vacancy and the saddle at 0.76 eV, so each of those energies is only the last step's, and is no result. The potential's own energies, on structures that it relaxed and DFT didn't, give 2.76 eV in this supercell. Taken as they stand, DFT's give a path along c at 0.76 eV. That figure comes from a run that broke down, so it is no result. The path also needs 1 other kind of hop, with a lower saddle, which only the potential calculated. In the supercell the potential has 2.76 eV for the saddle that limits its own easiest path, and on the same structures, with no atom moved, a second potential, PET-OMat, has 2.57 eV.", "The remaining notes are on the crystal's structure and ground state.", "The crystal lies 72 meV per atom above another structure of this formula, one from the Materials Project in space group P4_2/mnm."]}, "run_times": {"this_calculation": ["The learned potential PET-MAD, relaxations and nudged elastic bands for a vacancy's hops, then single points of the smaller cell in PET-OMat (47 atoms, at least 7 paths, minima and saddles relaxed again with 287 atoms): 2.0 h on 16 vCPUs (AMD EPYC).", "The learned potential PET-MAD, finite-difference Hessian to precondition DFT's steps, 2 runs (47 atoms): 38 to 42 s each on 4 vCPUs.", "r²SCAN single point, 22 runs (47 atoms, 1 k-point, charged cell): 12 to 18 s each on 4 vCPUs (AMD EPYC), summing to 5.4 min.", "Together these used 32 vCPU-hours."]}}